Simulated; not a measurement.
{"stack_from_the_bottom_up": "Ru(0001) | 7 atomic planes of Ta-terminated rock-salt TaN(111) | 3 atomic planes of Ru(0001) | Cu(111)", "subject": "The electrical resistance and the adhesion of a thin crystalline layer between two conductors, as at the floor of a via in a chip's wiring.", "series": ["Liners between Ru(0001) and Cu(111) (what changes is the liner, which is one sheet, a film of about 1 nm, or a few such films)"], "method": {"structure": "Plane-wave PAW r²SCAN in our DFT code, at 0 K, with a smooth cutoff centred on 510 eV and no spin–orbit coupling. The slab has 224 atoms and 74 Å², with vacuum beyond it and a dipole correction. Its crystals share one plane lattice, at which each bulk was relaxed along the normal. Each lead's outer planes keep that bulk's spacing, and the upper ones move as one block. The rest was relaxed with 12 k-points in the plane and 0.2 eV of Gaussian smearing, without spin.", "search": "The learned potentials PET-MAD-XS and PET-MAD proposed forms, in 1,035 relaxations and short anneals. Those varied each crystal's translation and twin, and the number of each lead's atoms at its face (by whole formula units), which come from or go to its bulk. The first, independent searches ended 0.01 and 0.09 J/m² over PET-MAD's lowest, and others went on from their forms, so a lower one may well exist. r²SCAN relaxed 6 forms, and the lowest that kept both leads' crystals whole is given. The faces, their terminations and orientation, and the repeat were chosen, and not searched. The interfaces were kept sharp, so mixing and reaction weren't tried. A separate search, which let N move, follows the structure.", "resistance": "Landauer transmission at zero bias between two semi-infinite perfect crystals, from plane-wave PAW DFT in our DFT code, in r²SCAN, PBEsol and LAK (the meta-GGA of Lebeda, Aschebrock and Kümmel), all on one structure. The junction's potential comes from a slab of 349 atoms, with about 15 Å or more of each crystal, k-points that span 38 Å or more, a Gaussian smearing of 0.1 eV and no search for lower electronic states. Each crystal's potential comes from a bulk run of its own. The plane waves fade out smoothly around 510 eV in r²SCAN, 480 eV in PBEsol and 570 eV in LAK. The conductance per area, G, is averaged over the electrons' energies at 300 K, with the atoms at rest, and is summed over 74 inequivalent k-points in r²SCAN, on a fixed mesh of 12×12. With G₁ and G₂ the perfect crystals' ballistic conductances, the specific resistance is 1/G − (1/G₁ + 1/G₂)/2, a formula that takes the arriving electrons' directions to be randomised. 1 fΩ m² is 10⁻¹⁵ Ω m².", "adhesion": "The work of adhesion parts two materials. A bare lead is left with a perfect, pure face, for which any atoms come from or go to its bulk, and a film stays on its other side. Each half keeps the stack's plane lattice, and was shaken and relaxed by r²SCAN, with no search for reconstructions. The energies are single points with 24 k-points and 0.15 eV of smearing, extrapolated to none, each with a search for lower electronic states, which tries other magnetic orders in r²SCAN only. PBEsol and RPBE use r²SCAN's structures, scaled evenly to their own mean volume of the two leads."}, "checks_and_errors": {"resistance": "This method missed its lab check. On sharp joins of 27 pairs of elemental metals, the main method differed from the resistances measured in cold, mostly sputtered multilayers by a factor of 1.8 on average, with 16 too high, and several off by over threefold. A magnet counted by a quarter of the sum of its two spins' resistances. Without the 4 pairs that mix most in those samples the mean factor was 1.6. Where two pairs' measurements differ by over 75%, it ordered them rightly 83% of the time. Through a layer of h-BN it was many orders of magnitude under the one measurement, whose transferred sheet may not have been in clean contact. We found no usable measurement for a conducting liner, a residue or a compound's join. As a second code, SIESTA with TBtrans repeated 88 of our smaller junctions in PBEsol, on the same structures and by the same formula. Of those, 53 had a liner or residue, and 81 were drawn at random. It gave no result on 2 more. It hadn't finished 2 more. Our DFT code's whole resistance differed from SIESTA's by a median 1.9%, and by at most 17%.", "adhesion": "Works of adhesion missed our lab check, on 12 similar pairs, nearly all with Cu. Clean cells at 0 K differed from the measurements, most of which were made hot, by 99% of their size on average (10 too high).", "our_tests_of_these_stacks": "In 12 stacks, longer leads with refined k-points moved the resistance by under 4%, but by 9% through graphene. In eight, denser k-points moved the work by under 1%. Relaxing 4 Å more of each lead moved the work by up to 3%, and the resistance by up to 4% in six joins and by 5, 9 and 21% through three crystalline films. In 11 such stacks drawn at random, a search of twice the effort from another seed found a form over 0.01 J/m² lower once, by 0.08 J/m². The match matters more: Mo(001) | TiN(001) | Mo(001) had about three times the resistance and twice the adhesion with Mo[100] along TiN[110], atom for atom, as with their cube axes aligned, at 8:9 cells.", "limits": "The film has no vacancies or grain boundaries, and its atoms are at rest, so it lacks a real film's own resistivity, and its resistance needn't rise with its thickness. A real liner is often amorphous, off its formula or oxidised. A small repeat has no widely spaced misfit dislocations, and fixes the crystals' orientation and strain. The given work keeps TaN's Ta face ideal, both in the stack and bare, though the bare face is only a local minimum. "}, "layers_in_r²SCAN": {"lower Ru": {"crystal": "hcp", "surface_cells": 12, "principal_strains_in_the_plane_percent": [-1.3, -1.3], "strain_along_the_normal_percent": 0.7}, "TaN (film 1)": {"crystal": "rock salt", "surface_cells": 9, "principal_strains_in_the_plane_percent": [-0.9, -0.9], "height_from_its_lowest_atom_to_its_highest_A": 7.77, "mean_and_largest_distance_of_an_atom_from_its_crystal's_site_A": [0.13, 0.2], "least_angle_between_its_closest_rows_of_metal_atoms_and_those_of_the_crystal_below_deg": 30}, "Ru (film 2)": {"crystal": "hcp", "surface_cells": 12, "principal_strains_in_the_plane_percent": [-1.3, -1.3], "height_from_its_lowest_atom_to_its_highest_A": 4.27, "mean_and_largest_distance_of_an_atom_from_its_crystal's_site_A": [0.06, 0.11], "least_angle_between_its_closest_rows_of_metal_atoms_and_those_of_the_crystal_below_deg": 30}, "upper Cu": {"crystal": "fcc", "surface_cells": 13, "principal_strains_in_the_plane_percent": [1.4, 1.4], "strain_along_the_normal_percent": -1.0, "least_angle_between_its_closest_rows_of_metal_atoms_and_those_of_the_crystal_below_deg": 16}, "atoms_added_to_the_lower_and_the_upper_lead's_perfect_face": [0, 0]}, "resistance": {"by_method": {"r²SCAN": {"specific_resistance_fOhm_m2": 2.13, "conductance_per_fOhm_m2": 0.3489, "perfect_crystal's_ballistic_conductance_per_fOhm_m2": {"lower Ru": 1.73, "upper Cu": 1.11}, "percent_of_channels_reflected": {"lower Ru": 79.8, "upper Cu": 68.6}, "percent_that_must_reflect_for_want_of_a_channel_at_the_same_wavevector_of_this_cell": {"lower Ru": 36.0, "upper Cu": 0.0}, "change_in_the_resistance_on_every_other_k_point_percent": -0.5}, "PBEsol": {"specific_resistance_fOhm_m2": 2.06, "conductance_per_fOhm_m2": 0.3568, "perfect_crystal's_ballistic_conductance_per_fOhm_m2": {"lower Ru": 1.72, "upper Cu": 1.11}, "percent_of_channels_reflected": {"lower Ru": 79.2, "upper Cu": 67.8}, "percent_that_must_reflect_for_want_of_a_channel_at_the_same_wavevector_of_this_cell": {"lower Ru": 35.0, "upper Cu": 0.0}, "change_in_the_resistance_on_every_other_k_point_percent": -0.3}, "LAK": {"specific_resistance_fOhm_m2": 2.16, "conductance_per_fOhm_m2": 0.3456, "perfect_crystal's_ballistic_conductance_per_fOhm_m2": {"lower Ru": 1.74, "upper Cu": 1.11}, "percent_of_channels_reflected": {"lower Ru": 80.1, "upper Cu": 68.9}, "percent_that_must_reflect_for_want_of_a_channel_at_the_same_wavevector_of_this_cell": {"lower Ru": 36.0, "upper Cu": 0.0}, "change_in_the_resistance_on_every_other_k_point_percent": -0.5}}, "range_across_methods_as_percent_of_their_mean": 4.5, "what_it_adds_to_a_via_of_10_by_10_nm_in_r²SCAN_ohm": 21.3}, "adhesion": {"lower Ru | TaN (film 1)": {"work_of_adhesion_J_m2": {"r²SCAN": 5.86, "PBEsol": 6.04, "RPBE": 5.06}, "work_functions_of_the_parted_faces_in_r²SCAN_eV": {"lower half": 5.01, "upper half": 4.99}}, "TaN (film 1) | Ru (film 2)": {"work_of_adhesion_J_m2": {"r²SCAN": 5.74, "PBEsol": 5.93, "RPBE": 4.96}, "work_functions_of_the_parted_faces_in_r²SCAN_eV": {"lower half": 4.99, "upper half": 5.15}}, "Ru (film 2) | upper Cu": {"work_of_adhesion_J_m2": {"r²SCAN": 3.39, "PBEsol": 3.62, "RPBE": 2.61}, "work_functions_of_the_parted_faces_in_r²SCAN_eV": {"lower half": 5.12, "upper half": 4.78}}}, "other_low_forms": [{"r²SCAN_energy_over_the_given_form_J_m2": 0.03, "r²SCAN_specific_resistance_fOhm_m2": 2.21}], "bonds_and_charges_in_r²SCAN": {"lower Ru | TaN (film 1)": {"spacing_of_the_two_first_layers_A": 2.23, "their_ranges_of_heights_A": [0.02, 0.0], "pairs_of_the_two_materials": {"Ru-N": {"shortest_A": 3.68}, "Ru-Ta": {"shortest_A": 2.46, "within_3.48_A": {"per_nm2": 48.7, "mean_A": 2.91}}}, "atoms_at_the_interface": {"lower Ru": {"Ru": {"atoms": 12, "mean_bader_charge_e": -0.35}}, "TaN (film 1)": {"Ta": {"atoms": 9, "mean_bader_charge_e": 1.37}}}}, "TaN (film 1) | Ru (film 2)": {"spacing_of_the_two_first_layers_A": 2.25, "their_ranges_of_heights_A": [0.01, 0.03], "pairs_of_the_two_materials": {"N-Ru": {"shortest_A": 3.68}, "Ta-Ru": {"shortest_A": 2.48, "within_3.48_A": {"per_nm2": 48.7, "mean_A": 2.93}}}, "atoms_at_the_interface": {"TaN (film 1)": {"Ta": {"atoms": 9, "mean_bader_charge_e": 1.36}}, "Ru (film 2)": {"Ru": {"atoms": 12, "mean_bader_charge_e": -0.35}}}}, "Ru (film 2) | upper Cu": {"spacing_of_the_two_first_layers_A": 2.28, "their_ranges_of_heights_A": [0.03, 0.17], "pairs_of_the_two_materials": {"Ru-Cu": {"shortest_A": 2.46, "within_3.32_A": {"per_nm2": 54.1, "mean_A": 2.83}}}, "atoms_at_the_interface": {"Ru (film 2)": {"Ru": {"atoms": 12, "mean_bader_charge_e": -0.03}}, "upper Cu": {"Cu": {"atoms": 13, "mean_bader_charge_e": 0.01}}}}, "the leads' deeper relaxed planes": {"lower Ru": {"Ru": {"atoms": 24, "mean_bader_charge_e": 0.0}}, "upper Cu": {"Cu": {"atoms": 26, "mean_bader_charge_e": 0.0}}}, "net_bader_charge_e_per_nm2": {"lower Ru": -5.7, "TaN (film 1)": 11.3, "Ru (film 2)": -5.8, "upper Cu": 0.2}}, "notes": ["These values are for the TaN's ideal Ta face. The lowest form that we found with N moved out from beneath such a face (1 N at the lower face, where each plane has 9 sites) is 0.07 J/m² higher in r²SCAN (1.1% of that interface's work)."], "structure": {"about": "The relaxed slab. Its first 24 atoms and its next 26 are perfect crystal, which the lower and the upper lead continue.", "cell_A": [[9.2423, 0.0, 0.0], [-4.6212, 8.0041, 0.0], [0.0, 0.0, 49.0]], "atoms_A": [["Ru", 0.0, 0.0, 8.647], ["Ru", 0.0, 2.668, 8.647], ["Ru", 0.0, 5.336, 8.647], ["Ru", 4.621, 0.0, 8.647], ["Ru", 4.621, 2.668, 8.647], ["Ru", 4.621, 5.336, 8.647], ["Ru", -2.311, 6.67, 8.647], ["Ru", 2.311, 1.334, 8.647], ["Ru", 2.311, 4.002, 8.647], ["Ru", 2.311, 6.67, 8.647], ["Ru", 6.932, 1.334, 8.647], ["Ru", -2.311, 4.002, 8.647], ["Ru", -3.851, 6.67, 6.5], ["Ru", 0.77, 1.334, 6.5], ["Ru", 0.77, 4.002, 6.5], ["Ru", 0.77, 6.67, 6.5], ["Ru", 5.391, 1.334, 6.5], ["Ru", 5.391, 4.002, 6.5], ["Ru", -1.54, 5.336, 6.5], ["Ru", 3.081, 0.0, 6.5], ["Ru", 3.081, 2.668, 6.5], ["Ru", 3.081, 5.336, 6.5], ["Ru", 7.702, 0.0, 6.5], ["Ru", -1.54, 2.668, 6.5], ["Cu", -3.036, 7.205, 40.009], ["Cu", -0.548, 6.589, 40.009], ["Cu", 1.941, 5.974, 40.009], ["Cu", 4.429, 5.358, 40.009], ["Cu", -2.325, 4.742, 40.009], ["Cu", 0.163, 4.127, 40.009], ["Cu", 2.651, 3.511, 40.009], ["Cu", 5.14, 2.895, 40.009], ["Cu", 7.628, 2.279, 40.009], ["Cu", 0.874, 1.664, 40.009], ["Cu", 3.362, 1.048, 40.009], ["Cu", 5.851, 0.432, 40.009], ["Cu", 3.718, 7.821, 40.009], ["Cu", 4.784, 6.795, 42.053], ["Cu", -1.97, 6.179, 42.053], ["Cu", 0.519, 5.563, 42.053], ["Cu", 3.007, 4.947, 42.053], ["Cu", 5.495, 4.332, 42.053], ["Cu", -1.259, 3.716, 42.053], ["Cu", 1.23, 3.1, 42.053], ["Cu", 3.718, 2.485, 42.053], ["Cu", 6.206, 1.869, 42.053], ["Cu", -0.548, 1.253, 42.053], ["Cu", 1.941, 0.638, 42.053], ["Cu", 4.429, 0.022, 42.053], ["Cu", 2.296, 7.41, 42.053], ["Ru", 5.281, 6.635, 15.111], ["Ru", 0.854, 1.266, 15.092], ["Ru", 0.659, 3.967, 15.111], ["Ru", 0.854, 6.602, 15.092], ["Ru", 5.281, 1.299, 15.111], ["Ru", 5.475, 3.934, 15.091], ["Ru", -1.522, 5.447, 15.097], ["Ru", 3.084, 0.003, 15.101], ["Ru", 3.099, 2.778, 15.097], ["Ru", 3.084, 5.339, 15.101], ["Ru", 7.72, 0.11, 15.097], ["Ru", -1.537, 2.671, 15.101], ["Ru", -0.002, 0.003, 12.934], ["Ru", 0.001, 2.641, 12.917], ["Ru", -0.002, 5.339, 12.934], ["Ru", 0.0, 7.977, 12.917], ["Ru", 4.619, 2.671, 12.934], ["Ru", 4.622, 5.309, 12.917], ["Ru", -2.34, 6.685, 12.913], ["Ru", 2.332, 1.352, 12.914], ["Ru", 2.281, 4.017, 12.913], ["Ru", 2.332, 6.689, 12.914], ["Ru", 6.902, 1.349, 12.913], ["Ru", -2.289, 4.021, 12.914], ["Ru", -3.858, 6.667, 10.785], ["Ru", 0.774, 1.331, 10.783], ["Ru", 0.763, 3.999, 10.785], ["Ru", 0.774, 6.667, 10.783], ["Ru", 5.384, 1.331, 10.785], ["Ru", 5.395, 3.999, 10.782], ["Ru", -1.541, 5.344, 10.784], ["Ru", 3.079, 0.002, 10.797], ["Ru", 3.08, 2.676, 10.784], ["Ru", 3.079, 5.338, 10.797], ["Ru", 7.701, 0.008, 10.784], ["Ru", -1.542, 2.67, 10.797], ["Ta", -1.543, 4.393, 17.328], ["Ta", 1.609, 4.453, 17.328], ["Ta", 4.592, 4.496, 17.328], ["Ta", 6.23, 1.785, 17.328], ["Ta", -0.03, 1.828, 17.328], ["Ta", 3.079, 1.726, 17.329], ["Ta", -0.029, 7.164, 17.329], ["Ta", 3.078, 7.062, 17.329], ["Ta", -3.012, 7.122, 17.329], ["N", 7.678, 2.682, 18.783], ["N", 1.549, 2.643, 18.688], ["N", 4.656, 2.687, 18.459], ["N", 1.549, 7.98, 18.689], ["N", 0.034, 0.018, 18.459], ["N", 3.056, 0.013, 18.783], ["N", 0.033, 5.355, 18.459], ["N", 3.056, 5.35, 18.782], ["N", -3.071, 5.311, 18.688], ["Ta", 6.035, 3.485, 20.014], ["Ta", 0.018, 3.697, 19.886], ["Ta", 3.217, 3.484, 19.901], ["Ta", 4.638, 1.029, 19.886], ["Ta", 7.84, 0.816, 19.902], ["Ta", 1.413, 0.817, 20.014], ["Ta", -1.403, 6.151, 19.903], ["Ta", 1.413, 6.153, 20.014], ["Ta", 4.639, 6.363, 19.885], ["N", 6.238, 1.59, 21.208], ["N", -0.126, 1.937, 21.226], ["N", 3.047, 1.766, 21.21], ["N", -0.127, 7.273, 21.224], ["N", 3.05, 7.099, 21.209], ["N", -3.005, 6.927, 21.209], ["N", -1.572, 4.433, 21.21], ["N", 1.618, 4.261, 21.211], ["N", 4.495, 4.603, 21.225], ["Ta", 4.687, 2.703, 22.405], ["Ta", 7.505, 2.716, 22.52], ["Ta", 1.472, 2.506, 22.553], ["Ta", 2.885, 0.049, 22.519], ["Ta", 1.474, 7.838, 22.548], ["Ta", 0.065, 0.037, 22.405], ["Ta", 6.094, 5.173, 22.552], ["Ta", 0.065, 5.374, 22.405], ["Ta", 2.889, 5.385, 22.524], ["N", 4.551, 0.88, 23.739], ["N", 7.676, 0.852, 23.641], ["N", 1.442, 0.834, 23.969], ["N", -1.567, 6.186, 23.64], ["N", 1.438, 6.169, 23.968], ["N", 4.552, 6.218, 23.739], ["N", 6.062, 3.503, 23.969], ["N", -0.072, 3.55, 23.738], ["N", 3.057, 3.518, 23.643], ["Ta", 3.019, 1.797, 25.094], ["Ta", 6.129, 1.693, 25.087], ["Ta", -0.13, 1.742, 25.096], ["Ta", -3.113, 7.026, 25.087], ["Ta", -0.135, 7.075, 25.093], ["Ta", 3.016, 7.135, 25.086], ["Ta", 4.488, 4.41, 25.097], ["Ta", -1.602, 4.466, 25.09], ["Ta", 1.508, 4.359, 25.089], ["Ru", 5.442, 4.881, 27.342], ["Ru", -3.973, 7.585, 27.355], ["Ru", 0.821, 2.22, 27.336], ["Ru", 0.647, 4.915, 27.354], ["Ru", 0.82, 7.553, 27.327], ["Ru", 5.269, 2.243, 27.355], ["Ru", -1.602, 3.433, 27.358], ["Ru", -1.6, 6.188, 27.354], ["Ru", 3.014, 0.759, 27.347], ["Ru", 3.026, 3.52, 27.34], ["Ru", 3.02, 6.095, 27.343], ["Ru", 7.644, 0.856, 27.338], ["Ru", 6.114, 3.511, 29.508], ["Ru", -3.139, 6.214, 29.526], ["Ru", 1.481, 0.855, 29.506], ["Ru", 1.498, 3.551, 29.531], ["Ru", 1.496, 6.191, 29.486], ["Ru", 6.11, 0.867, 29.509], ["Ru", -0.799, 2.171, 29.525], ["Ru", -0.84, 4.843, 29.531], ["Ru", -0.799, 7.502, 29.53], ["Ru", 3.779, 2.164, 29.534], ["Ru", 3.831, 4.839, 29.524], ["Ru", 3.77, 7.51, 29.506], ["Ru", 5.379, 4.841, 31.6], ["Ru", -3.93, 7.549, 31.594], ["Ru", 0.716, 2.236, 31.582], ["Ru", 0.733, 4.874, 31.593], ["Ru", 0.72, 7.489, 31.588], ["Ru", 5.331, 2.156, 31.589], ["Ru", -1.59, 3.524, 31.602], ["Ru", -1.612, 6.174, 31.596], ["Ru", 2.996, 0.813, 31.574], ["Ru", 3.073, 3.514, 31.573], ["Ru", 3.063, 6.181, 31.586], ["Ru", 7.632, 0.863, 31.583], ["Cu", 5.891, 0.538, 33.825], ["Cu", 3.742, 7.791, 33.807], ["Cu", -2.891, 7.196, 33.866], ["Cu", -0.475, 6.629, 33.851], ["Cu", 1.862, 5.981, 33.824], ["Cu", 4.343, 5.428, 33.852], ["Cu", -2.331, 4.775, 33.832], ["Cu", 0.078, 4.016, 33.866], ["Cu", 2.511, 3.53, 33.972], ["Cu", 5.072, 3.074, 33.895], ["Cu", 7.615, 2.255, 33.849], ["Cu", 0.928, 1.526, 33.942], ["Cu", 3.474, 1.153, 33.971], ["Cu", 4.467, 0.019, 35.934], ["Cu", 2.298, 7.42, 35.874], ["Cu", 4.81, 6.832, 35.897], ["Cu", -1.932, 6.179, 35.923], ["Cu", 0.52, 5.534, 35.905], ["Cu", 2.998, 4.984, 35.93], ["Cu", 5.489, 4.398, 35.93], ["Cu", -1.295, 3.712, 35.922], ["Cu", 1.186, 3.075, 35.97], ["Cu", 3.712, 2.538, 35.979], ["Cu", 6.175, 1.903, 35.907], ["Cu", -0.576, 1.247, 35.915], ["Cu", 1.983, 0.629, 35.968], ["Cu", -1.597, 7.615, 37.982], ["Cu", 0.887, 6.993, 37.96], ["Cu", 3.371, 6.409, 37.957], ["Cu", 5.86, 5.795, 37.969], ["Cu", -0.897, 5.151, 37.97], ["Cu", 1.589, 4.542, 37.973], ["Cu", 4.076, 3.95, 37.984], ["Cu", 6.548, 3.32, 37.969], ["Cu", -0.213, 2.692, 37.98], ["Cu", 2.295, 2.084, 37.991], ["Cu", 4.783, 1.465, 37.976], ["Cu", 7.258, 0.851, 37.957], ["Cu", 0.517, 0.244, 37.969]]}, "forms_with_N_moved_into_an_interface": {"method": "A separate search moved N from the plane just beneath either Ta face into the interface, and left vacancies. An N counts as moved if it ends beyond the outer Ta plane's mean height. In 450 relaxations, the learned potentials PET-MAD-XS and PET-MAD varied how many moved, their places and the crystals' translation. r²SCAN relaxed their lowest form for 2 counts of moved N. The share between the two faces is the potentials' choice, and an energy covers both. N wasn't taken from deeper planes or dissolved in a neighbour, so a lower form may well exist, and no barrier was calculated. The single points, transmissions and partings are made as for the given form, and the last two only where this one is lower.", "r²SCAN_energy_over_the_lowest_ideal_form_on_the_relaxations'_k_points_J_m2": {"1 N at the lower face and 0 at the upper": 0.07, "2 N at the lower face and 0 at the upper": 0.16}, "the_lowest": {"form": "At lower Ru | TaN (film 1), 1 N, for a plane's 9, lies 1.0 Å beyond the mean height of the TaN's outer Ta plane, and 2.1 Å from the nearest atom (Ru) of the other material.", "single_point_energy_over_the_given_form_J_m2": {"r²SCAN": 0.07, "PBEsol": 0.09, "RPBE": 0.07}}}, "run_times": ["r²SCAN relaxation of a bulk crystal, in our DFT code, 3 runs (1 to 2 atoms): 4 to 8 s each on 8 vCPUs (AMD EPYC).", "r²SCAN relaxation of the bulk crystals on their common plane lattice, in our DFT code (2 atoms): 38 s on 16 vCPUs (AMD EPYC).", "search for the stack's forms with the learned potentials PET-MAD-XS and PET-MAD, 4 runs (224 atoms): 1,726 to 3,228 s each on 16 vCPUs (AMD EPYC, Intel Xeon).", "r²SCAN relaxation of the stack, in our DFT code, 6 runs (222 to 224 atoms): 61 to 97 s each on one H200.", "r²SCAN single point of a strained bulk crystal, in our DFT code (1 atoms): 24 s on 16 vCPUs (AMD EPYC).", "r²SCAN single point, in our DFT code, 8 runs (60 to 224 atoms): 44 to 288 s each on one H200.", "r²SCAN relaxation of one of the parted halves, in our DFT code, 6 runs (60 to 164 atoms): 13 to 59 s each on one H200.", "PBEsol relaxation of a bulk crystal, in our DFT code, 2 runs (1 to 2 atoms): 6 to 10 s each on 8 vCPUs (AMD EPYC).", "PBEsol single point, in our DFT code, 7 runs (60 to 224 atoms): 21 to 117 s each on one H200.", "RPBE relaxation of a bulk crystal, in our DFT code, 2 runs (1 to 2 atoms): 6 to 10 s each on 8 vCPUs (AMD EPYC).", "RPBE single point, in our DFT code, 7 runs (60 to 224 atoms): 24 to 109 s each on one H200.", "r²SCAN transmission in our DFT code, 2 runs (349 atoms): 230 to 233 s each on one H200.", "PBEsol transmission in our DFT code (349 atoms): 201 s on one H200.", "LAK transmission in our DFT code (349 atoms): 263 s on one H200.", "search for forms with N moved into an interface with the learned potentials PET-MAD-XS and PET-MAD (224 atoms): 1,211 s on 16 vCPUs (Intel Xeon).", "r²SCAN relaxation of the stack, in our DFT code, 2 runs (224 atoms): 103 to 109 s each on one H100.", "r²SCAN single point, in our DFT code (224 atoms): 241 s on one H100.", "PBEsol single point, in our DFT code (224 atoms): 119 s on one H100.", "RPBE single point, in our DFT code (224 atoms): 130 s on one H100."]}